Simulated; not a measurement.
{"material": "amorphous SiO₂/largely crystalline HfO₂ with an oxide layer of 75% Sn and 25% Ag", "family": "dipole layers between amorphous silica and largely crystalline hafnia", "design": {"dopant": "Sn", "codopant": "Ag", "share": 25}, "added_cations_1e14_per_cm2": {"Ag": 1.81, "Sn": 5.44}, "method": "Learned potentials made this structure. NEP89 quenched the two films, and PET-MAD relaxed them, and then, with every mass set to 25 u, melted the middle of the stack at 5000 K, held it at 3200 K for 4.5 ps, cooled it to 1400 K in 9 ps and then to 100 K, and relaxed it. r²SCAN at 500 eV (PAW, Γ point, dipole correction) then relaxed it for up to 12 steps, towards 0.12 eV/Å. Atoms tagged 0 stayed where the potentials put them, and those tagged 2 moved as one body. The undoped stacks' and crystalline oxides' values were calculated beforehand in the DFT code, with the same PAW files. A threshold shift is the vacuum step of a blank, which is the same stack with a layer of HfO₂, less this stack's.", "check_against_measurements": "This method missed its check: for six elements, differences between mean shifts were 0.32 V off, where 0.25 was allowed and predicting no change gives 0.44. That supports a large change's direction, and not its size. The other quantities are unchecked. No measured shift was compared for Ag. No measured shift was compared for Sn.", "limits": "There is no silicon channel, gate metal or fixed charge, and the layer was put at the interface by hand. The potentials have no explicit long-range electrostatics. PET-MAD's energies favour large dipoles more than r²SCAN's do, so it probably exaggerates differences between layers. The slab's free faces can set its gap. The melt's height is fixed by an assumed volume for each oxide, which the added thickness mostly repeats.", "note": "This is one small glass. Its step scatters from glass to glass by 0.6 to 1.2 V, depending on the layer, so only the mean of many is a prediction. A state's shares are as the DFT code divides it among the atoms, and another division would give other shares.", "zero_of_the_shifts": "The blank only adds HfO₂ to HfO₂, which should shift nothing, yet its vacuum step lies 0.26 ± 0.05 V from that of the stack with no layer, for an unknown cause. So the zero of these shifts is unsure by about that much, and those from the blank were mostly more negative than the measured ones. This layer's mean shift is negative from the blank and positive from the stack with no layer, so the calculation doesn't show which way it moves a threshold.", "threshold_shift_of_all_cells_V": {"mean": -0.268, "standard_error": 0.071, "cells": 116, "mean_from_the_stack_with_no_layer": 0.018}, "r2SCAN": {"vacuum_step_hafnia_less_silica_eV": -0.928, "slab_gap_eV": 2.065, "highest_filled_state_shares": {"O": 0.94, "Si": 0.0, "Hf": 0.05, "Sn": 0.0, "Ag": 0.01}, "lowest_empty_state_shares": {"O": 0.53, "Si": 0.07, "Hf": 0.0, "Sn": 0.35, "Ag": 0.05}, "threshold_shift_V": 0.161, "largest_force_left_eV_per_angstrom": 0.117, "dopants": {"Ag": {"effective_coordination_number": 2.79, "oxygen_bond_angstrom": 2.384, "share_of_its_oxygens_on_Si": 0.67, "share_of_its_oxygens_on_Hf": 0.5}, "Sn": {"effective_coordination_number": 4.56, "oxygen_bond_angstrom": 2.002, "share_of_its_oxygens_on_Si": 0.69, "share_of_its_oxygens_on_Hf": 0.42}}, "Si_O_Si_bridges": 38, "oxygens_on_one_Si": 20, "O_O_bonds": 0}, "structure_from_the_learned_potentials": {"cell_angstrom": [10.5, 10.5, 29.0], "elements": "O Si Si O O Si Si O O Si O O O O O O Si Si O O O O O Si O O O O O Si O O Si Si Si O O O O O Si O Si O O Si O Si O O O O O O Si Si Si O Si O Si O O O O O Si Si Si O O O O O Hf O O O O O Hf O Hf O Hf O O O O Hf O O O O O Hf O Hf Hf O Hf O O Hf Hf O O O O Hf O O Hf O O Hf Hf O Hf Hf O Hf Hf O O O Hf O O O O Hf O Hf O O Hf Hf O O O O O O O Sn O O O O Sn O O O Sn Ag Sn Sn O O Sn Ag O O O", "tags": "100010010110110111110011000011111010011100101100100110011100101100100111222212212121221211222221122221211212112212211212111111212112211222111111111111111111111111111", "positions_angstrom": [[0.644, 3.134, 10.907], [0.858, 0.258, 6.479], [0.683, 7.931, 6.131], [0.767, 7.976, 7.761], [9.16, 9.281, 16.812], [5.648, 7.048, 6.385], [1.409, 3.101, 6.544], [6.761, 4.253, 11.709], [6.904, 7.275, 5.333], [3.947, 1.034, 15.403], [3.599, 8.141, 12.124], [8.52, 2.298, 8.006], [4.658, 10.326, 14.614], [6.699, 8.753, 16.375], [2.857, 6.079, 7.85], [4.288, 9.979, 10.37], [4.505, 7.095, 12.976], [7.909, 9.75, 15.904], [7.531, 1.994, 10.654], [1.847, 8.935, 10.136], [10.346, 3.455, 6.286], [1.143, 9.414, 5.597], [3.846, 7.097, 14.467], [8.68, 9.24, 10.108], [4.306, 6.373, 5.729], [8.108, 4.556, 6.785], [7.948, 8.412, 7.418], [8.141, 2.042, 5.533], [9.459, 7.795, 10.29], [7.24, 2.403, 9.091], [7.538, 6.778, 11.609], [3.785, 7.317, 9.772], [5.197, 4.464, 11.357], [8.178, 8.204, 5.797], [10.224, 6.035, 14.096], [1.36, 10.481, 8.001], [1.685, 6.778, 5.603], [2.627, 1.91, 10.195], [7.12, 9.39, 9.427], [4.596, 2.941, 11.58], [8.206, 0.493, 6.087], [6.148, 6.028, 7.533], [7.515, 2.844, 12.08], [6.993, 0.261, 7.181], [0.303, 4.844, 13.079], [3.379, 8.646, 10.597], [1.627, 2.932, 8.131], [8.802, 3.104, 6.61], [9.941, 9.887, 9.314], [5.395, 8.51, 7.115], [6.852, 3.969, 9.036], [5.786, 1.647, 8.845], [4.769, 4.995, 9.866], [9.749, 0.4, 6.601], [2.838, 5.842, 6.256], [1.793, 3.23, 9.728], [8.659, 6.428, 10.5], [9.598, 5.162, 10.782], [6.639, 9.308, 7.85], [1.596, 1.596, 5.911], [10.168, 4.094, 11.813], [2.412, 4.269, 5.971], [8.462, 4.874, 20.286], [6.828, 2.188, 13.38], [9.667, 7.594, 5.607], [8.064, 9.692, 5.092], [3.444, 5.796, 9.341], [0.899, 9.18, 8.852], [7.376, 5.182, 8.102], [8.208, 6.167, 8.984], [9.055, 3.118, 12.426], [2.306, 4.767, 9.942], [4.571, 6.545, 22.097], [4.241, 8.294, 23.908], [3.093, 10.044, 23.482], [7.05, 4.795, 23.861], [8.856, 6.46, 17.951], [9.494, 8.297, 23.905], [7.093, 10.048, 21.902], [0.935, 6.024, 15.156], [0.429, 1.295, 22.375], [2.5, 1.389, 14.735], [5.686, 4.794, 22.383], [8.435, 8.477, 19.534], [3.096, 3.044, 23.479], [1.798, 4.8, 23.858], [8.568, 3.612, 18.146], [7.099, 6.539, 21.9], [8.076, 9.552, 14.33], [7.168, 10.125, 19.781], [4.569, 3.045, 22.089], [4.567, 10.047, 22.097], [9.82, 6.548, 22.092], [1.796, 1.295, 23.848], [9.494, 4.8, 23.908], [1.777, 10.082, 19.83], [0.859, 9.872, 18.062], [8.349, 6.545, 23.485], [5.684, 1.297, 22.387], [9.492, 1.29, 23.903], [8.347, 3.046, 23.49], [3.521, 3.297, 18.677], [1.843, 3.049, 21.895], [1.754, 2.898, 19.635], [4.884, 4.751, 17.944], [7.099, 3.045, 21.904], [7.594, 0.845, 16.261], [9.819, 3.049, 22.1], [3.102, 1.076, 19.737], [9.38, 1.896, 17.376], [9.813, 10.045, 22.087], [7.052, 8.294, 23.854], [2.383, 6.894, 16.131], [1.843, 10.042, 21.895], [1.848, 6.544, 21.895], [7.365, 3.238, 19.785], [7.48, 6.468, 19.774], [4.238, 1.299, 23.908], [4.793, 8.02, 18.71], [3.096, 6.544, 23.483], [3.77, 6.178, 19.084], [4.666, 1.458, 18.572], [1.975, 6.622, 19.758], [3.136, 8.551, 19.716], [1.144, 4.802, 20.125], [8.749, 3.153, 15.751], [0.434, 4.799, 22.381], [6.044, 8.214, 20.309], [1.8, 8.297, 23.852], [4.038, 8.084, 16.853], [0.58, 8.24, 20.181], [8.347, 10.044, 23.484], [7.05, 1.299, 23.863], [9.974, 8.177, 18.232], [5.571, 10.048, 18.516], [4.24, 4.79, 23.902], [0.433, 8.298, 22.377], [5.682, 8.296, 22.383], [5.996, 2.938, 18.218], [5.955, 1.367, 20.281], [5.942, 4.737, 20.136], [0.626, 1.266, 20.313], [8.334, 1.128, 19.072], [6.135, 6.459, 18.207], [4.602, 5.605, 12.37], [4.505, 1.421, 10.284], [6.43, 4.515, 16.192], [1.76, 8.73, 15.509], [9.892, 7.363, 13.232], [3.465, 5.198, 16.596], [8.108, 8.218, 12.905], [10.432, 1.108, 15.853], [5.942, 7.84, 13.442], [0.692, 2.638, 17.979], [5.129, 8.539, 15.251], [1.912, 3.529, 16.179], [1.439, 10.488, 16.18], [8.337, 5.007, 16.652], [8.834, 5.786, 14.906], [1.218, 6.997, 17.89], [6.863, 2.603, 15.329], [2.098, 2.001, 12.677], [8.373, 9.704, 11.62], [3.392, 0.606, 16.926], [4.945, 2.25, 15.717]]}, "structure_after_r2SCAN": {"cell_angstrom": [10.5, 10.5, 29.0], "elements": "O Si Si O O Si Si O O Si O O O O O O Si Si O O O O O Si O O O O O Si O O Si Si Si O O O O O Si O Si O O Si O Si O O O O O O Si Si Si O Si O Si O O O O O Si Si Si O O O O O Hf O O O O O Hf O Hf O Hf O O O O Hf O O O O O Hf O Hf Hf O Hf O O Hf Hf O O O O Hf O O Hf O O Hf Hf O Hf Hf O Hf Hf O O O Hf O O O O Hf O Hf O O Hf Hf O O O O O O O Sn O O O O Sn O O O Sn Ag Sn Sn O O Sn Ag O O O", "tags": "100010010110110111110011000011111010011100101100100110011100101100100111222212212121221211222221122221211212112212211212111111212112211222111111111111111111111111111", "positions_angstrom": [[0.655, 3.101, 10.904], [0.858, 0.258, 6.479], [0.683, 7.931, 6.131], [0.767, 7.976, 7.761], [9.21, 9.234, 16.817], [5.648, 7.048, 6.385], [1.409, 3.101, 6.544], [6.768, 4.231, 11.702], [6.904, 7.275, 5.333], [4.011, 0.982, 15.381], [3.621, 8.129, 12.128], [8.52, 2.298, 8.006], [4.766, 10.288, 14.606], [6.771, 8.651, 16.319], [2.857, 6.079, 7.85], [4.286, 9.96, 10.369], [4.542, 7.076, 12.96], [7.966, 9.684, 15.891], [7.563, 1.99, 10.648], [1.851, 8.918, 10.132], [10.346, 3.455, 6.286], [1.143, 9.414, 5.597], [3.896, 7.052, 14.452], [8.682, 9.228, 10.105], [4.306, 6.373, 5.729], [8.108, 4.556, 6.785], [7.948, 8.412, 7.418], [8.141, 2.042, 5.533], [9.476, 7.786, 10.269], [7.247, 2.406, 9.095], [7.563, 6.759, 11.588], [3.788, 7.29, 9.784], [5.205, 4.44, 11.345], [8.178, 8.204, 5.797], [10.263, 6.007, 14.072], [1.36, 10.481, 8.001], [1.685, 6.778, 5.603], [2.652, 1.904, 10.16], [7.122, 9.382, 9.424], [4.611, 2.918, 11.588], [8.206, 0.493, 6.087], [6.148, 6.028, 7.533], [7.53, 2.829, 12.079], [6.993, 0.261, 7.181], [0.348, 4.827, 13.053], [3.381, 8.624, 10.602], [1.627, 2.932, 8.131], [8.802, 3.104, 6.61], [9.941, 9.885, 9.318], [5.395, 8.51, 7.115], [6.852, 3.969, 9.036], [5.79, 1.653, 8.858], [4.755, 4.954, 9.85], [9.749, 0.4, 6.601], [2.838, 5.842, 6.256], [1.798, 3.219, 9.726], [8.686, 6.413, 10.486], [9.623, 5.144, 10.764], [6.639, 9.308, 7.85], [1.596, 1.596, 5.911], [10.188, 4.076, 11.802], [2.412, 4.269, 5.971], [8.543, 4.792, 20.253], [6.85, 2.162, 13.376], [9.667, 7.594, 5.607], [8.064, 9.692, 5.092], [3.436, 5.776, 9.342], [0.899, 9.18, 8.852], [7.376, 5.182, 8.102], [8.229, 6.154, 8.973], [9.067, 3.12, 12.424], [2.29, 4.762, 9.944], [4.678, 6.462, 22.079], [4.348, 8.212, 23.89], [3.2, 9.962, 23.464], [7.157, 4.712, 23.844], [8.942, 6.386, 17.918], [9.601, 8.215, 23.888], [7.2, 9.966, 21.885], [0.976, 6.011, 15.129], [0.536, 1.212, 22.358], [2.575, 1.3, 14.685], [5.793, 4.712, 22.366], [8.524, 8.4, 19.524], [3.203, 2.962, 23.462], [1.905, 4.718, 23.84], [8.644, 3.527, 18.111], [7.206, 6.456, 21.883], [8.164, 9.522, 14.314], [7.254, 10.041, 19.763], [4.676, 2.962, 22.071], [4.674, 9.965, 22.08], [9.927, 6.466, 22.075], [1.903, 1.212, 23.83], [9.6, 4.718, 23.891], [1.861, 10.001, 19.816], [0.936, 9.798, 18.044], [8.456, 6.463, 23.468], [5.791, 1.215, 22.369], [9.598, 1.208, 23.886], [8.454, 2.964, 23.473], [3.605, 3.213, 18.642], [1.95, 2.966, 21.878], [1.853, 2.812, 19.627], [4.959, 4.669, 17.914], [7.206, 2.963, 21.886], [7.637, 0.774, 16.253], [9.926, 2.966, 22.082], [3.193, 0.988, 19.706], [9.465, 1.811, 17.366], [9.92, 9.963, 22.069], [7.159, 8.212, 23.836], [2.434, 6.845, 16.121], [1.95, 9.96, 21.877], [1.955, 6.462, 21.878], [7.449, 3.156, 19.766], [7.564, 6.386, 19.755], [4.345, 1.217, 23.89], [4.87, 7.934, 18.699], [3.202, 6.462, 23.466], [3.848, 6.093, 19.064], [4.756, 1.369, 18.55], [2.059, 6.543, 19.74], [3.217, 8.466, 19.7], [1.242, 4.716, 20.106], [8.825, 3.073, 15.719], [0.541, 4.717, 22.363], [6.133, 8.136, 20.285], [1.907, 8.214, 23.835], [4.101, 8.032, 16.848], [0.662, 8.161, 20.158], [8.454, 9.962, 23.466], [7.156, 1.217, 23.845], [10.049, 8.107, 18.215], [5.669, 9.962, 18.484], [4.347, 4.708, 23.885], [0.54, 8.216, 22.36], [5.788, 8.214, 22.366], [6.078, 2.855, 18.197], [6.046, 1.283, 20.256], [6.035, 4.657, 20.109], [0.723, 1.181, 20.296], [8.426, 1.03, 19.047], [6.216, 6.377, 18.184], [4.618, 5.593, 12.34], [4.517, 1.4, 10.299], [6.51, 4.436, 16.177], [1.836, 8.681, 15.483], [9.909, 7.326, 13.205], [3.54, 5.152, 16.571], [8.126, 8.186, 12.899], [10.51, 1.045, 15.826], [5.981, 7.82, 13.418], [0.773, 2.541, 17.982], [5.169, 8.496, 15.243], [1.958, 3.507, 16.217], [1.512, 10.429, 16.167], [8.42, 4.928, 16.624], [8.878, 5.733, 14.881], [1.295, 6.92, 17.874], [6.928, 2.529, 15.332], [2.068, 1.901, 12.655], [8.367, 9.673, 11.617], [3.458, 0.54, 16.896], [5.005, 2.199, 15.71]]}, "run_times": ["melt and quench of 2 cells with the learned potential PET-MAD, 64 runs (165 atoms): 2,189 to 5,012 s each on 4 vCPUs (AMD EPYC, Intel Xeon).", "r²SCAN relaxation, 127 runs (165 atoms): 136 to 1,533 s each on 16 vCPUs (AMD EPYC, Intel Xeon).", "HSE06 single point, 4 runs (165 atoms): 758 to 1,166 s each on 16 vCPUs (Intel Xeon)."]}